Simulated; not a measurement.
{"film": "amorphous InGaZnO₄ of low density (4.75 g/cm³)", "defect": "a doubly ionised oxygen vacancy", "series": "Oxygen vacancies in whole cells of amorphous In–Ga–Zn oxides, from film to film", "method": "Plane-wave PAW DFT in our DFT code, at the one k-point (¼, ¼, ¼) and at the film's own fixed lattice. r²SCAN found the structures, with the middle of a smooth cutoff at 330 eV in the searches and then at 540 eV. HSE06, DD-PBE0 and HISS are single points at those structures, at 510 eV. DD-PBE0 has 1/ε∞ = 0.337 of exact exchange, by the film's calculated ε∞, and HISS is a double range-separated hybrid. An even number of electrons was relaxed without spin, and then tested for a lower magnetic state in r²SCAN, but not in the hybrids. \"HSE06, relaxed\" has each structure converged again in HSE06. The search alone was at the k-point (½, ½, ½). A site is named by the metals about its O in the perfect film. A vacancy's site is the O's place that is left over when all O are matched to those by the least movement. The vacancy was relaxed at every O, and again with each near O halfway into it. Further starts came from a learned potential, which relaxed nine hard shakes at every O, and annealed the 16 lowest sites for 16 ps at up to 900 K. The neutral vacancy was relaxed at every O and about the lowest ionised forms, with metals drawn together, but had no anneal of its own, which may raise the level. A neutral form counts only if it keeps its electrons, though one that gives them to the conduction band may lie lower. A minimum or a hop wasn't kept if its atoms that move over 0.5 Å (16 or more, for a neutral form) form a chain across the cell, and so join their own images. A glass can relax for good when it's disturbed. So at low or limiting minima the defect was undone and the film relaxed, and any gain of over 0.05 eV was added back there, and at each minimum that is nearer to that film than to the first. That test can miss a gain, so a low site may still owe some of its depth to one. It can also find a gain that a form hadn't taken, which puts that form too high. A vacancy's O was put back in its own place and in other holes, 24 of them for the lowest sites. A minimum's chain across the cell was counted from the first film. But once the search had ended, up to two refused minima of charge +2 were tested further, if they lay over 0.05 eV under the lowest and had no chain as counted from a film that had relaxed for good. Each was kept if it stayed that low after more tests for a gain, and also after allowing for its change against plain vacancies in a cell four times as large. A gain that those tests found was also added back at any kept minimum that is nearer to its film than to every earlier one. The table's energies are r²SCAN single points at 540 eV on the search's structures. An O's lowest minimum may also be one that the search for hops came upon, and the low sites were searched hardest. The cell's lowest were relaxed again at 540 eV. A linear fit of ours, of the hybrids' energies to interatomic distances, then picked any further minima of charge +2 that a hybrid might put under the lowest, and up to three of those were converged too. One was passed over if it lay in another relaxed film, or if its own or a neighbour's undoing showed a gain in r²SCAN, or by that fit one of over half its depth in a hybrid. No value is the fit's. A formation energy has the Fermi level at the same method's conduction edge, with the atoms at rest, counts O from ½O₂ and H from ½H₂, and has Kumagai and Oba's correction for a charge's images, as the mean over the cell's converged structures at that charge. The level is the Fermi level at which the lowest forms that were found at the two charges tie, wherever they lie in the cell. It's counted from that edge, so one in the gap is negative. Lengths, charges and harmonic wavenumbers are r²SCAN's. In, Ga and Zn count as bonded to O within 2.65, 2.35 and 2.5 Å, and to H within 2.45, 2.2 and 2.25. A bond to O is broken or made if it passes that by 0.15 Å on both sides.", "film's_making": "The film is modelled by 8 cubic, periodic and stoichiometric cells of 168 atoms, with no surface and no hydrogen of their own. A learned potential cooled each from a melt, at 10 K/ps from 1,900 to 700 K, in a swollen box that it then released, which left it less dense, with wider voids. r²SCAN relaxed the cells to zero pressure, though a cube keeps a shear stress of about 1 GPa, and aged them: it put a vacancy (neutral, and +2) or a proton at each O, or a hydride beside each metal atom, relaxed, undid that and relaxed again, and kept any form that was over 0.04 eV lower with no O–O or metal–metal bond. A wider search can still find lower ones. A sputtered or ALD film isn't made so, and its structure may differ.", "known_errors": "In six cells of different compositions, r²SCAN's search for the ionised vacancy went on with more starts at every O, about 65% more hops and a longer anneal at 1,000 K, which lowered the lowest site in two, by 0.05 and 0.15 eV (2 and 10% of the long-range barrier). None of those cells was of lowered density. A minimum that is nearer to several relaxed films than to the first takes the greatest of their gains, which may be too much. At the search's own sites every method takes r²SCAN's gain, which the lowest has in about a third of the cells. Some of a site's depth in a hybrid may be a gain of the film's that r²SCAN lacks. The remaining tests were of defects at single sites in such films. Forms in five compositions were relaxed again in cells eight times as large, in r²SCAN at the lower cutoff and with no new search. Some bare vacancies then gave their electrons to the band, and fell by 0.4 to 1.5 eV (30% of r²SCAN's gap or more), so the small cell can hold forms that a film wouldn't. They were all three neutral ones whose filled level lay within 0.3 eV of the conduction edge, three of 13 from there to 0.7, and seven of nine at +1 within 0.6, but none of 13 deeper forms. With electrons kept at the defect, 39 levels moved by 0.05 eV (root mean square; 4% of that gap), and 81 formation energies by 0.06, but 20 others, in which more than five atoms move over 0.5 Å, by 0.18 (15%). At the same structures, 16 r²SCAN levels differed in VASP by 0.04 eV, and 40 formation energies by 0.07 (root mean squares; 3 and 5% of the gap). From each method's conduction edge, 29 levels lay on average 0.57 eV higher in r²SCAN than in the RPA with G₀W₀'s edge, and 0.40 higher in HSE06 (19 and 14% of G₀W₀'s gap). DD-PBE0's and HISS's differed from the RPA's by 2 and 5% of it (root mean squares), though their gaps are 17% wider.", "lab_check": "We found no measured thermodynamic level or formation energy of this defect in an amorphous film, so those and their trends with composition are unchecked. In crystalline ZnO, each method makes the vacancy deep, with no stable +1 charge, as is observed. Its filled level's depth there was 32% (1.0 eV) less than its absorption peak's energy in HSE06, which misses our bar of 0.8 eV, and 9 to 11% less in DD-PBE0 and HISS. With no bar set, 53 neutral vacancies' filled levels in amorphous InGaZnO₄ were compared with the mean optical depths of states in two sorts of transistor, which were put down to vacancies only by comparison with DFT. On average HSE06's were 17 and 31% too shallow, DD-PBE0's 36 and 13% too deep, and HISS's within 15%. HSE06's gap of amorphous InGaZnO₄ is 21% under measured ones, and DD-PBE0's and HISS's are 8 to 9% over.", "cell": {"name": "cell 6", "atoms": "In24 Ga24 Zn24 O96", "side_Å": 13.84, "film's_density_g/cm³": 4.75, "defects_per_cm³": "4e+20"}, "table_in_r²SCAN": {"columns": "the O that was taken out and its metals; after a plain relaxation, the O whose place is vacant, the furthest move of an atom in Å and the energy; and the energy of the lowest minimum that was found with the first O's place vacant. Energies are in eV, over the table's lowest.", "rows": ["72 In2Zn2 72 0.6 0.87 0.87", "73 InGaZn2 73 1.3 1.01 0.84", "74 In2Ga 74 1.4 2.07 0.89", "75 InGaZn 75 0.6 1.05 0.27", "76 Ga2Zn 76 1.1 2.46 2.35", "77 In3 77 1.6 1.73 1.65", "78 In2Zn2 78 0.5 2.15 1.67", "79 InZn2 79 0.5 1.70 1.25", "80 In3 75 2.2 1.05 1.17", "81 In3Zn 81 0.8 2.08 2.08", "82 InGaZn 82 1.8 1.98 1.92", "83 InGaZn2 83 1.8 2.45 2.45", "84 InGa2Zn 159 1.7 1.10 1.65", "85 In2Zn2 85 0.5 2.35 1.80", "86 Ga2Zn 76 2.1 2.49 none", "87 GaZn2 87 1.0 2.65 2.12", "88 InGaZn 88 0.5 2.77 2.20", "89 InGa2 89 1.9 2.34 1.96", "90 InZn2 90 1.4 0.42 0.23", "91 InGaZn 91 0.9 1.64 0.70", "92 In2Zn 92 1.0 2.41 0.97", "93 InGa2 93 1.6 2.70 2.27", "94 In2GaZn 94 1.1 1.17 0.76", "95 InGaZn 95 0.8 1.77 1.73", "96 In3 96 1.3 1.57 0.93", "97 InGaZn 97 0.8 1.80 0.97", "98 Ga3 98 1.1 1.41 1.41", "99 Ga3 99 1.0 2.04 2.04", "100 In2GaZn 100 0.5 2.22 2.05", "101 In2Ga 101 1.2 1.69 1.37", "102 In2GaZn 75 1.7 1.11 1.77", "103 In3 103 0.9 1.90 1.90", "104 InGa2 104 0.7 3.09 1.84", "105 Ga2Zn 105 1.1 2.79 2.75", "106 InGaZn 106 0.7 3.15 3.15", "107 In2Ga2 107 0.8 2.52 2.51", "108 InZn3 108 0.5 1.78 1.78", "109 GaZn3 94 2.6 1.17 2.01", "110 Zn3 110 1.4 1.39 0.28", "111 In2Zn 111 0.9 0.39 0.07", "112 InGa2 112 1.3 1.86 1.26", "113 GaZn2 113 0.9 1.74 1.74", "114 In2Ga 114 0.6 1.90 1.82", "115 In2Ga 115 0.7 2.96 2.96", "116 InGa2 116 1.0 1.87 1.32", "117 In3 117 1.1 1.49 1.00", "118 InGaZn 118 1.1 2.00 2.00", "119 GaZn2 119 1.1 0.98 0.44", "120 In2Zn 120 1.0 2.14 1.89", "121 InGa2 121 0.8 1.31 0.72", "122 In2Zn2 122 1.0 1.23 0.76", "123 In2Zn2 123 0.6 1.77 1.18", "124 Ga2Zn 124 0.6 2.28 2.21", "125 In2Zn 125 0.6 1.86 1.27", "126 InGa2 126 0.5 2.52 2.43", "127 Ga2Zn 121 1.7 1.40 1.60", "128 InGaZn2 128 0.8 2.56 2.22", "129 In2Ga2 129 1.2 2.38 2.25", "130 In2Ga 130 0.9 1.38 0.53", "131 In2GaZn 131 0.8 1.92 1.85", "132 In2Ga 132 1.0 3.03 3.03", "133 Ga2Zn 133 1.1 2.83 2.83", "134 In3Zn 134 0.7 3.07 3.07", "135 In2Ga 135 1.1 1.43 1.43", "136 In2Zn 136 1.2 1.18 0.69", "137 InGaZn 137 1.2 3.00 1.82", "138 In3Zn 138 0.9 1.97 1.97", "139 InGaZn 139 1.3 2.61 2.33", "140 InGaZn 130 1.6 0.77 0.57", "141 Ga2Zn 141 2.1 2.77 2.77", "142 In2Zn 142 1.6 1.48 0.73", "143 InGa2 143 1.4 1.46 1.46", "144 In3Zn 144 1.4 2.04 1.59", "145 InGaZn 145 1.2 2.21 1.50", "146 Ga2Zn 147 1.9 2.95 none", "147 InGa2Zn 147 1.3 2.31 2.31", "148 Ga2Zn 148 0.7 3.97 3.32", "149 GaZn2 149 1.0 1.83 1.83", "150 InGaZn 150 1.2 2.08 1.96", "151 InGaZn 87 1.6 2.77 1.75", "152 InGa2 152 1.6 2.99 2.99", "153 InZn2 153 1.0 2.59 2.59", "154 InGaZn 154 0.9 1.41 1.41", "155 In3Ga 155 0.7 1.25 1.14", "156 InGaZn 156 1.6 2.27 1.23", "157 In3 157 1.1 1.66 1.66", "158 InGa2 158 1.8 1.04 0.77", "159 Ga2Zn 159 1.1 0.46 0.37", "160 InGaZn2 160 0.9 2.64 2.29", "161 Ga2Zn 161 0.8 2.51 2.12", "162 Ga2Zn 162 1.4 1.74 1.74", "163 InZn3 163 1.1 0.56 0.00", "164 In3 164 0.5 1.58 1.35", "165 Zn4 165 0.5 1.70 1.52", "166 InGaZn 166 1.7 1.45 1.44", "167 Ga2Zn 167 0.6 1.96 1.96"], "after_a_plain_relaxation": {"mean_eV": 1.93, "standard_deviation_eV": 0.7, "mean_by_metals_eV": {"In3": "1.57 at 7 sites", "InZn2": "1.57 at 3 sites", "In2Zn": "1.58 at 6 sites", "In2GaZn": "1.61 at 4 sites", "In2Zn2": "1.67 at 5 sites", "GaZn2": "1.80 at 4 sites", "InGaZn": "2.04 at 17 sites", "In2Ga": "2.07 at 7 sites", "InGa2": "2.12 at 10 sites", "InGaZn2": "2.17 at 4 sites", "In3Zn": "2.29 at 4 sites", "Ga2Zn": "2.35 at 13 sites"}}}, "cell's_gap_eV": {"r²SCAN": 1.45, "HSE06": 2.57, "DD-PBE0": 4.1, "HISS": 3.4, "HSE06, relaxed": 2.64}, "lowest_at_charge_+2": [{"site": "O 163 (InZn3)", "its_metals_in_the_perfect_film_(and_how_many_O_each_has)": "Zn at 1.83 Å (3 O), Zn at 1.98 Å (4 O), Zn at 2.10 Å (4 O), In at 2.43 Å (5 O)", "film's_change": {"furthest_move": "Zn by 1.88 Å", "move_over_0.5_Å": "4 Zn, 4 O and 2 In", "bonds_broken": "2 In–O and 3 Zn–O", "bonds_made": "2 In–O, 1 Ga–O and 4 Zn–O"}, "atoms_within_3.5_Å_xyz": "O -1.78 -1.29 -0.25; Zn -0.76 -1.88 1.19; Zn -0.76 0.98 2.38; O -2.22 1.20 1.16; O -0.20 -0.85 2.66; In -2.71 0.61 -0.73; O -1.42 0.90 -2.34; Zn 1.89 2.24 0.73; O 0.87 2.05 2.32; O 1.28 3.01 -0.95; In -0.04 2.44 -2.42", "formation_energy_eV": {"r²SCAN": 2.57, "HSE06": 2.87, "DD-PBE0": 4.14, "HISS": 3.72, "HSE06, relaxed": 2.93}}, {"site": "O 111 (In2Zn)", "its_metals_in_the_perfect_film_(and_how_many_O_each_has)": "Zn at 1.89 Å (4 O), In at 2.07 Å (5 O), In at 2.23 Å (5 O)", "film's_change": {"furthest_move": "Zn by 1.42 Å", "move_over_0.5_Å": "4 Zn, 2 O and 1 In", "bonds_broken": "3 Zn–O", "bonds_made": "1 In–O and 2 Zn–O"}, "atoms_within_3.5_Å_xyz": "O -1.19 1.39 1.51; In 0.63 2.16 1.18; O 0.83 2.31 -0.89; In -2.87 0.46 0.73; O -2.12 1.76 -1.38; Zn 2.04 -0.83 -2.30; Ga -0.55 2.43 -2.16; O 1.90 1.26 2.46", "formation_energy_eV": {"r²SCAN": 2.64, "HSE06": 2.76, "DD-PBE0": 3.92, "HISS": 3.39, "HSE06, relaxed": 2.81}}], "lowest_at_charge_0,_from_214_starts": [{"site": "O 142 (In2Zn)", "trapped_electrons": {"of_the_highest_filled_level": "In with 5 O has 20% (and gains 0.57 e), In with 3 O has 19% (and gains 0.58 e)", "closest_of_those_metals": "In–In at 2.88 Å, against 3.32 in the perfect film"}, "film's_change": {"furthest_move": "O by 1.55 Å", "move_over_0.5_Å": "1 O and 2 Zn", "bonds_broken": "1 Zn–O", "bonds_made": "2 Zn–O"}, "atoms_within_3.5_Å_xyz": "In -0.05 1.17 -1.34; In 1.46 0.94 1.10; O -2.21 1.46 -0.46; Zn -2.91 -0.45 -1.00; O 0.67 0.72 3.09; O -1.95 -0.03 -2.60; O 1.43 2.85 -0.78; O 1.01 0.75 -3.17", "formation_energy_eV": {"r²SCAN": 2.61, "HSE06": 2.45, "DD-PBE0": 2.55, "HISS": 2.78, "HSE06, relaxed": 2.43}}, {"site": "O 117 (In3)", "trapped_electrons": {"of_the_highest_filled_level": "In with 3 O has 17% (and gains 0.75 e), In with 4 O has 10% (and gains 0.39 e)", "closest_of_those_metals": "In–In at 2.85 Å, against 3.42 in the perfect film"}, "film's_change": {"furthest_move": "O by 0.91 Å", "move_over_0.5_Å": "3 O"}, "atoms_within_3.5_Å_xyz": "In -1.61 -0.08 0.82; In -0.52 -0.41 -1.80; O 1.57 -0.15 -1.20; In 2.10 -1.34 0.36; O -1.05 -1.21 2.52; O 1.11 -3.03 -0.27", "formation_energy_eV": {"r²SCAN": 2.77, "HSE06": 2.56, "DD-PBE0": 2.71, "HISS": 2.93, "HSE06, relaxed": 2.56}}], "level_(+2/0)_from_the_conduction_edge_eV": {"r²SCAN": 0.02, "HSE06": -0.15, "DD-PBE0": -0.69, "HISS": -0.3, "HSE06, relaxed": -0.19}, "methods_agree_on_its_sign": false, "notes": ["The defect was undone at 52 minima of charge +2, and gains of up to 0.24 eV were added back at 10 of all 547."], "run_times": ["rough r²SCAN relaxations of a search, in our DFT code, 112 runs (167 atoms): 130 to 2,040 s each on 4 vCPUs (AMD EPYC, Intel Xeon).", "relaxations with a learned potential, and not DFT, 2 runs (167 atoms): 74 to 81 s each on one shared H100.", "anneals by molecular dynamics, and relaxations with a learned potential, and not DFT, 2 runs (167 atoms): 131 to 336 s each on one shared H100.", "r²SCAN single points at the search's sites, with the search for lower states, in our DFT code, 7 runs (167 atoms): 2,577 to 5,161 s each on 8 vCPUs (AMD EPYC, Intel Xeon).", "r²SCAN relaxation and single point, in our DFT code, 7 runs (167 to 168 atoms): 173 to 513 s each on 8 vCPUs (AMD EPYC, Intel Xeon).", "single points in HSE06, DD-PBE0, HISS, with the search for lower states, in our DFT code, 14 runs (167 atoms): 44 to 60 s each on one H100.", "HSE06 relaxation and single point, in our DFT code, 7 runs (167 to 168 atoms): 25 to 30 s each on one H100.", "single points in HSE06, DD-PBE0, HISS, with the search for lower states, in our DFT code (168 atoms): 61 s on one H200.", "rough r²SCAN relaxations of a search, in our DFT code (168 atoms): 63 s on 8 vCPUs (AMD EPYC).", "single points in r²SCAN, HSE06, DD-PBE0, HISS, with the search for lower states, in our DFT code (168 atoms): 139 s on one H200.", "single points in HSE06, with the search for lower states, in our DFT code (168 atoms): 41 s on one H200.", "the whole cell's rough r²SCAN force constants, by finite differences, in our DFT code, 12 runs (167 atoms): 145 to 196 s each on one H100.", "r²SCAN saddle search and single point, in our DFT code, 8 runs (167 atoms): 240 to 662 s each on 8 vCPUs (AMD EPYC, Intel Xeon).", "HSE06 saddle search and single point, in our DFT code, 7 runs (167 atoms): 33 to 46 s each on one H100.", "the molecule O₂ in each method, in our DFT code (2 atoms): 75 s on one H200."]}